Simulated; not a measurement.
{"formula": "CdS", "space_group": "F-43m", "property": "the volume at which its energy is least, and the bulk modulus", "method": {"name": "AFQMC on the volume, starting from the crystal as relaxed in r²SCAN", "program": "Our DFT code; VASP 6.6.1", "by_quantity": ["bulk modulus: AFQMC, under hydrostatic pressure; in a supercell of 8 atoms, carried to the infinite crystal by the RPA", "volume: AFQMC; in a supercell of 8 atoms, carried to the infinite crystal by the RPA"], "in_general": "Auxiliary-field quantum Monte Carlo (AFQMC), without a constraint, in a supercell of up to 168 electrons, carried to the infinite crystal by Hartree–Fock and the random-phase approximation (RPA). It takes three volumes, without vibrations. For twelve simple crystals its volumes lay 0.9% above the measurements in Goldzak et al. (2022) on average, and r²SCAN's 1.2%. Its bulk moduli missed by 2% (at most 8%), and r²SCAN's by 3%. Our DFT code does the random walk, with harder atomic datasets than a ground state's, at their own cutoff. VASP gives Hartree–Fock and the RPA. Our own scripts choose the supercells, extrapolate in the basis and the k-mesh, and add the parts.", "caveats": ["Our DFT code calculated the energy by auxiliary-field quantum Monte Carlo (AFQMC) at 22.97, 25.39 and 28.06 Å³ per atom, in a supercell of 8 atoms at one k-point, with a basis made from PBEsol's orbitals. VASP carried it to the infinite crystal by the random-phase approximation (RPA) on Hartree–Fock orbitals.", "The errors are judged from the walk's noise, and from our tests on other crystals against measurements and in larger supercells."]}, "notes": ["Our DFT code calculated the energy by auxiliary-field quantum Monte Carlo (AFQMC) at 22.97, 25.39 and 28.06 Å³ per atom, in a supercell of 8 atoms at one k-point, with a basis made from PBEsol's orbitals. VASP carried it to the infinite crystal by the random-phase approximation (RPA) on Hartree–Fock orbitals.", "The errors are judged from the walk's noise, and from our tests on other crystals against measurements and in larger supercells. The curve's shape is r²SCAN's: the volume takes only its slope from AFQMC, and the bulk modulus its curvature too."], "values": {"volume_by_AFQMC_in_Å³_per_atom": 24.91, "correction_by_AFQMC_to_the_volume_in_%": -1.9, "bulk_modulus_by_AFQMC_in_GPa": 66}, "structure": {"cell": {"a": 5.878}, "sites": [["Cd", "4a", 0, 0, 0], ["S", "4c", 0.25, 0.25, 0.25]], "relaxed_in": "r²SCAN", "starting_structure": "a measured one from the Crystallography Open Database"}, "notes_on_the_results": {"notes": ["Volume by AFQMC: 24.91 ± 0.27 Å³ per atom, with the atoms at rest, which is 1.9% smaller than r²SCAN's 25.39. That makes a = 5.841 ± 0.021 Å.", "Bulk modulus by AFQMC: 66 ± 5 GPa, at that volume. On the same path r²SCAN gives 60 GPa, at its own volume.", "From the smallest volume to the largest, AFQMC's energy changes by 30 meV per atom, and r²SCAN's by −8. Of AFQMC's, Hartree–Fock gives −176, the RPA's correlation 209 and the walk −3.", "Found in the same way, and set against r²SCAN's, the volume with Hartree–Fock alone is over 5% larger, and with the RPA on Hartree–Fock orbitals it is about 2% smaller."], "on_the_method": {"uncertainty_of_the_calculation": {"bulk modulus": "5.0 GPa", "volume": "0.27 Å³ per atom"}}}, "run_times": {"this_calculation": ["Our DFT code, PBEsol ground state (2 atoms, 80 k-points): 2 s on 4 vCPUs (Intel Xeon).", "Our DFT code, r²SCAN relaxation in a fixed cell, 3 runs (2 atoms, 9×9×9 k-mesh, 1 step): 5 s each on 4 vCPUs (Intel Xeon), summing to 15 s.", "Our DFT code, free-projection AFQMC energy with its PBEsol orbitals, 3 runs (8 atoms, 1 k-point, 72 correlated electrons, 234 orbitals): from 13 min to 23 min (both of those: statistical error of 0.9 meV per atom) on 32 vCPUs, summing to 52 min."]}}